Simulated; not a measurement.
{"formula": "Ca3Cu2Al7", "space_group": "R-3m", "property": "electric field gradients and quadrupole couplings", "method": {"name": "r²SCAN", "program": "dft", "known_error": "In our tests on 74 crystals, 83 quadrupole couplings of various elements lay typically 10% from the measured ones, and within 25% four times in five, though small ones can be far off."}, "notes": ["The gradients are for atoms at rest. Vzz is the tensor's principal value of largest size. A coupling is the size of eQVzz/h, for the isotope's tabulated quadrupole moment Q (Stone, IAEA, INDC(NDS)-0833, 2021). A site's number counts its element's sites in the structure's order."], "structure": {"cell": {"a": 5.55, "c": 25.704}, "sites": [["Ca", "3a", 0, 0, 0], ["Ca", "6c", 0, 0, 0.1432], ["Cu", "6c", 0, 0, 0.3349], ["Al", "3b", 0, 0, 0.5], ["Al", "18h", 0.1649, 0.8351, 0.2567]], "relaxed_in": "r²SCAN", "starting_structure": "a calculated one from the Materials Project"}, "values": {"sites": {"Ca1": {"Vzz_1e21_V_per_m2": 1.55, "asymmetry": 0.0, "isotope": "43Ca", "quadrupole_coupling_size_MHz": 1.53, "highest_NQR_line_MHz": 0.327}, "Ca2": {"Vzz_1e21_V_per_m2": -0.19, "asymmetry": 0.0, "isotope": "43Ca", "quadrupole_coupling_size_MHz": 0.183, "highest_NQR_line_MHz": 0.039}, "Cu": {"Vzz_1e21_V_per_m2": -0.95, "asymmetry": 0.0, "Vzz_axis": "along c", "isotope": "63Cu", "quadrupole_coupling_size_MHz": 5.08, "highest_NQR_line_MHz": 2.54}, "Al1": {"Vzz_1e21_V_per_m2": 0.41, "asymmetry": 0.0, "isotope": "27Al", "quadrupole_coupling_size_MHz": 1.46, "highest_NQR_line_MHz": 0.438}, "Al2": {"Vzz_1e21_V_per_m2": -0.84, "asymmetry": 0.37, "isotope": "27Al", "quadrupole_coupling_size_MHz": 2.97, "highest_NQR_line_MHz": 0.869}}}, "ground_state": {"method": "r²SCAN", "program": "dft", "energy_above_hull_meV_per_atom": 4, "magnetic_order": "none"}, "notes_on_the_results": {"notes": ["By Löwdin's projections, Cu's d orbitals hold 9.72 electrons, and dxy + dx²−y² − (dxz + dyz)/2 − dz² is +0.06, with z along the axis of Vzz. These counts move charge from anions to cations, so they compare only between sites with like neighbours, and to about 0.03 electron. A positive imbalance makes Vzz more positive, but uneven p orbitals, which aren't counted, often outweigh it.", "At Ca1, Ca2, Al1 and Al2, a coarser mesh of k-points may change the gradient by up to a quarter, or by 0.04 × 10²¹ V/m² where it is small."]}, "run_times": {"this_property": ["r²SCAN single point with electric field gradients (12 atoms, 864 k-points): 10 s on 16 vCPUs (AMD EPYC).", "r²SCAN single point with electric field gradients (12 atoms, 392 k-points): 15 s on 4 vCPUs (Intel Xeon).", "r²SCAN single point (12 atoms, 392 k-points): 9 s on 4 vCPUs (AMD EPYC).", "Together these used 4.3 vCPU-minutes."]}}